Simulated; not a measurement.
{"formula": "Ba3Sc2O5Te", "space_group": "P4/mmm", "property": "orbital make-up of the electronic states", "method": {"name": "r²SCAN, with Löwdin's projections of the states", "program": "our DFT code", "known_error": "In our tests on 61 crystals, our DFT code and VASP agreed within 0.05 eV on a centre and 1 point on a share nine times in ten, but another choice of orbitals often changes a share by 10 to 60% of itself, and typically moves a centre by 0.1 eV, or by 0.3 for an early metal's d and 0.7 for a metal's p."}, "notes": ["Our DFT code projects the states on free atoms' orbitals, made orthogonal by Löwdin's method, and our own script averages over energy, so counts and shares are approximate.", "A shell's centre is the mean energy of the middle 80% of its filled states, over all its element's atoms, and its marks are the means around their 10% and 90% points. Its count includes its share of the bonds, so a formally empty shell has one too.", "What a shell has below the lowest energy that is counted, as in the 2s bands of N, O and F, is left out, so its count can be short.", "Energies are from the valence-band top, and states are counted down to −12 eV, or −17 for Ba 5p and Te 5s. A shell may have gaps between its marks, so its centre is a mean and needn't be a level. Weight in a distant band can pull a mark far out, and the centre too.", "The shares of the highest filled and the lowest empty state are means over any states that are degenerate with them. Those within 0.3 eV can differ, since a flatter band nearby can outweigh that state.", "The rest of the states lies in shells that aren't named, such as most elements' outer s, or in no orbital, as between the atoms. Most metals' empty p shells aren't projected on, so their neighbours' counts and shares take in part of that weight.", "The empty d shell of Ba is projected on for the shares, and not for the counts.", "The d shells of Ba and Sc are wide enough to take in part of the neighbours' states, so their weight in the filled states can be too high.", "These states are calculated without spin–orbit coupling, which would split Ba 5p and Te 5p.", "The remaining notes are on the crystal's structure and ground state.", "The gap in r²SCAN is typically 20 to 30% too narrow, by our tests.", "With spin–orbit coupling a gap in r²SCAN is usually too narrow, so it needn't be nearer the real one than the gap without."], "values": {"filled_shells": {"Ba 5p": {"electrons_per_atom": 5.9, "centre_eV": -12.24, "lower_mark_eV": -12.7, "upper_mark_eV": -11.3}, "Sc 3d": {"electrons_per_atom": 1.3, "centre_eV": -3.52, "lower_mark_eV": -4.2, "upper_mark_eV": -2.5}, "O 2p": {"electrons_per_atom": 5.1, "centre_eV": -3.03, "lower_mark_eV": -4.1, "upper_mark_eV": -1.9}, "Te 5s": {"electrons_per_atom": 1.8, "centre_eV": -9.53, "lower_mark_eV": -10.8, "upper_mark_eV": -9.4}, "Te 5p": {"electrons_per_atom": 5.3, "centre_eV": -1.23, "lower_mark_eV": -2.2, "upper_mark_eV": -0.2}}, "shares_within_0.3_eV_of_the_valence_band_top_percent": {"Te 5p": 82, "Ba 5d": 12, "O 2p": 3, "the rest": 3}, "shares_within_0.3_eV_of_the_conduction_band_bottom_percent": {"Ba 5d": 57, "Sc 3d": 20, "Te 5s": 5, "O 2p": 5, "Te 5p": 1, "the rest": 12}, "shares_of_the_highest_filled_state_percent": {"Te 5p": 84, "Ba 5d": 8, "O 2p": 5, "the rest": 3}, "shares_of_the_lowest_empty_state_percent": {"Ba 5d": 50, "Sc 3d": 33, "Te 5s": 10, "the rest": 7}}, "structure": {"cell": {"a": 4.211, "c": 11.828}, "sites": [["Ba", "1a", 0, 0, 0], ["Ba", "2g", 0, 0, 0.3321], ["Sc", "2h", 0.5, 0.5, 0.1663], ["O", "1c", 0.5, 0.5, 0], ["O", "4i", 0, 0.5, 0.1886], ["Te", "1d", 0.5, 0.5, 0.5]], "relaxed_in": "r²SCAN", "starting_structure": "a calculated one, made by putting other elements into a structure from the Materials Project or the Crystallography Open Database and relaxing it with the learned potential PET-OMat"}, "ground_state": {"method": "r²SCAN", "program": "our DFT code", "energy_above_hull_meV_per_atom": 0, "magnetic_order": "none"}, "notes_on_the_results": {"notes": ["The highest energy at which Ba 5p holds most of the states is −11.64 eV, and the next band begins 1.90 eV above that."]}, "run_times": {"this_property": ["Our DFT code, r²SCAN single point with density of states, 2 runs (11 atoms, 108 k-points, 845-point k-mesh for the density of states): 10 to 12 s each on 16 vCPUs (AMD EPYC).", "Of these, the runs added for the analysis of the shells (methods run: r²SCAN) used 3.2 vCPU-minutes.", "Of these, the runs added for the analysis of the band edges (methods run: r²SCAN) used 2.7 vCPU-minutes.", "A calculation may also rest on runs that weren't added for it."]}}